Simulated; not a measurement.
{"formula": "Sr2B2S5", "space_group": "P1", "property": "Bader charges", "method": {"name": "r²SCAN+rVV10, with Bader's analysis of the density", "program": "our DFT code", "known_error": "In our tests on over 100 crystals, our DFT code's and VASP's mean charges of an element differed by 0.01 e in the median, and by about 0.3 e at most, in perchlorates, where our DFT code's match a calculation with all the electrons."}, "notes": ["Sites are numbered by element in the order of the structure's list, and are given only where an element's atoms differ by 0.05 e or more.", "A Bader charge is not an oxidation state: in a salt it's usually smaller, and in an alloy it also counts how the atoms share the space.", "Our own script averages the atoms' charges, and gives any maximum of the density on a bond between two like atoms of a non-metal or metalloid to those atoms.", "The remaining notes are on the crystal's structure and ground state.", "The gap in r²SCAN+rVV10 is typically 20 to 30% too narrow, by our tests."], "structure": {"cell": {"a": 5.571, "b": 6.089, "c": 7.949, "alpha": 100.59, "beta": 106.74, "gamma": 113.4}, "sites": [["Sr", "1a", 0, 0, 0], ["Sr", "1a", 0.3558, 0.8007, 0.4307], ["B", "1a", 0.2128, 0.2669, 0.5973], ["B", "1a", 0.2888, 0.6614, 0.9748], ["S", "1a", -0.0006, 0.9701, 0.6177], ["S", "1a", -0.029, 0.4783, 0.0048], ["S", "1a", 0.3414, 0.2895, 0.4144], ["S", "1a", 0.3698, 0.5913, 0.7661], ["S", "1a", 0.5559, 0.971, 0.1396]], "relaxed_in": "r²SCAN+rVV10", "starting_structure": "a calculated one from the Alexandria database"}, "values": {"mean_charges_e": {"Sr": 1.57, "B": 1.74, "S": -1.33}, "charges_of_unlike_sites_e": {"S1": -1.35, "S2": -1.33, "S3": -1.33, "S4": -1.32, "S5": -1.3}, "mean_basin_volumes_Å3": {"Sr": 19.9, "B": 4.7, "S": 34.0}}, "ground_state": {"method": "r²SCAN+rVV10", "program": "our DFT code", "energy_above_hull_meV_per_atom": 80, "magnetic_order": "none"}, "run_times": {"this_property": ["Our DFT code, r²SCAN+rVV10 single point with Bader charges (9 atoms, 168 k-points): 17 s on 16 vCPUs (AMD EPYC)."]}}